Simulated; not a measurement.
{"formula": "V2CuGa", "space_group": "P4/mmm", "property": "optical response and colour of a metal", "method": {"name": "r²SCAN", "program": "dft", "known_error": "In our tests on 21 metals, its reflectance near 633 nm missed the measured one by 4 percentage points in the median, but by 19 to 28 in copper, TiN and AuAl₂, and in an earlier test by 38 in VN."}, "notes": ["The spectrum is that of independent particles, without local fields or spin–orbit coupling. The free electrons' damping isn't calculated, but taken as 0.1 eV. The transitions between bands are smeared by 0.1 eV, and their lifetimes, which would smooth peaks and dips, are left out.", "A reflectance is a flat surface's at normal incidence, and the colour is that of its mirror reflection in daylight. They and ε are means over polarisations. The film is free-standing and has that mean ε, and the sunlight is AM1.5G. The sphere is far smaller than the wavelength, and a value for a range is a mean over photon energy.", "r²SCAN puts the filled d bands of Cu too high, so any transitions from them begin too low, in a true metal by some tenths of an eV. These are the figures of the magnetic order that is given, and can change much with that order. The plasma energy and colour can be far off if the moments are false.", "The lowest plasmon is taken as the first energy at which ε₁ rises through zero with an ε₂ under 2, or under 5 if that zero is sharp. The strongest peak of energy loss can lie far higher. Over 8 eV ε₁ often grazes zero, so the plasmon can be many eV wide, and another zero could have counted. Its energy hasn't been tested against measurement.", "The remaining notes are on the crystal's structure and ground state.", "r²SCAN can give a metal moments that are too large, or that the real one lacks, and can choose the wrong order."], "values": {"unscreened_plasma_energy_of_free_electrons_eV": 3.95, "least_unscreened_plasma_energy_over_polarisations_eV": 3.38, "polarisation_of_plasmon_and_onset": "across c", "lowest_plasmon_eV": 16.65, "interband_onset_eV": null, "reflectance_percent": {"450 nm": 55, "550 nm": 54, "633 nm": 51, "650 nm": 50}, "permittivity_at_633_nm": {"ε1": 14, "ε2": 23}, "interband_ε2": {"0.5 eV": 40, "0.75 eV": 23, "1 eV": 18, "1.25 eV": 17, "1.5 eV": 18, "2 eV": 24, "3 eV": 20, "5 eV": 9.9}, "colour_CIELAB": {"L*": 78, "a*": -1, "b*": -2, "C*": 2}, "sunlight_absorbed_by_an_opaque_piece_percent": 47, "daylight_through_a_10_nm_film_percent": 17, "width_of_hyperbolic_range_eV": 0.0, "absorption_of_a_small_sphere_in_water_um2_per_um3": {"400 to 700 nm": 10, "700 to 1350 nm": 5.3}, "mean_interband_ε2_from_800_to_2500_nm": 21}, "structure": {"cell": {"a": 3.619, "c": 4.074}, "sites": [["V", "2e", 0, 0.5, 0.5], ["Cu", "1a", 0, 0, 0], ["Ga", "1c", 0.5, 0.5, 0]], "relaxed_in": "r²SCAN", "starting_structure": "a calculated one from the Alexandria database"}, "ground_state": {"method": "r²SCAN", "program": "dft", "energy_above_hull_meV_per_atom": 0, "magnetic_order": "antiferromagnetic"}, "notes_on_the_results": {"notes": ["The free electrons' plasma energy is 3.95 eV (4.2 across c and 3.4 along c). The plasmon is given for light polarised across c, where the crystal conducts best. That polarisation's ε₁ first rises through zero at 0.96 eV, but with an ε₂ of 23 that is too damped to count as a plasmon. The lowest zero that is sharp, or has little loss, is the plasmon at 16.65 eV.", "Up to 8 eV, the mean ε₂ of the transitions between bands has local peaks of 26 at 2.2 eV and 11 at 5.5 eV. For light polarised across c, the ε₂ of the transitions between bands is already over 1 at 0.3 eV, the lowest energy that is looked at, so no onset is given. A clear window, in which it stays under 1 just above the plasmon, is looked for only where the plasmon lies under 5 eV.", "Between 0.5 and 5 eV, a small sphere of it in water absorbs with its most prominent peak at 4.26 eV, where its cross-section for each volume is 51 μm² per μm³ and ε is −0.82 + 5.9i for the polarisation that absorbs most. The sphere's plasmon needs ε₁ near −3.5 and a small ε₂.", "From 4.89 eV to 5.57 eV, ε₁ is negative for one polarisation and positive for another, and that is the widest of several such stretches. But to count as hyperbolic it has to be larger in size than ε₂ in both, and no such range is 0.05 eV wide. Within that stretch it comes nearest at 5.43 eV, where ε is −1.4 + 11i across c and 1.3 + 9.8i along c."]}, "run_times": {"this_property": ["r²SCAN single point with independent-particle optics (8 atoms, 784 k-points, 196-point k-mesh for the optics, 114 bands, k·p interpolation between the k-points, spin-polarised): 2.0 min on 4 vCPUs (AMD EPYC)."]}}